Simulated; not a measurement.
{"formula": "FeV2S4", "space_group": "C2/m", "property": "magnetocrystalline anisotropy and orbital moments", "method": {"name": "r²SCAN with spin–orbit coupling, in the projected form, by second variation, summed by tetrahedra, without the spins' canting", "program": "dft", "known_error": "On 20 ferromagnetic metals in our tests, given their measured structures and orders, it had the measured easy direction for 16 and the anisotropy constant within a factor of two for 10, but another order can reverse its sign. r²SCAN has no unique form for spins that can tilt. On 60 random magnets with small cells, in the DFT code but with smearing, older PAW data and coarser k-meshes, the spin–orbit part in its multicollinear form, which we trust less, differed from the projected form's by a median of 21%, and had the other sign for 6."}, "notes": ["These values belong to the calculated collinear order, which may well not be the real one, and another order would have others.", "In the calculated order, spins are opposed in all of the Fe–V pairs at 2.97 Å and in none of the V–V pairs at 3.09 Å. The real crystal's pattern can be another.", "The anisotropy is for 0 K, and includes the dipolar energy. We haven't tested the orbital moments against measurements.", "An element's sites are numbered as they come in the structure.", "The remaining notes are on the crystal's structure and ground state.", "r²SCAN can give a metal moments that are too large, or that the real one lacks, and can choose the wrong order."], "caution": "Some of these results are doubtful; see the notes after them.", "values": {"anisotropy_constant_MJ_per_m3": 0.17, "anisotropy_energy_meV_per_magnetic_atom": 0.04, "easy_axis": "b", "hard_axis": "[−0.56 0 1]", "direction_is_clear_of_the_k_point_error": true, "orbital_moments_μB": {"spins along b": {"Fe": 0.064, "V": -0.02, "S1": 0.002}, "spins along [0.43 0 1]": {"Fe": 0.064, "V": -0.024, "S1": 0.002}}}, "structure": {"cell": {"a": 12.675, "b": 3.466, "c": 5.897, "beta": 115.96}, "sites": [["Fe", "2a", 0, 0, 0], ["V", "4i", 0.2594, 0, 0.2923], ["S", "4i", 0.119, 0, 0.454], ["S", "4i", 0.3621, 0, 0.0195]], "relaxed_in": "r²SCAN", "starting_structure": "a calculated one from the Materials Project"}, "ground_state": {"method": "r²SCAN", "program": "dft", "energy_above_hull_meV_per_atom": 22, "magnetic_order": "ferrimagnetic"}, "notes_on_the_results": {"notes": ["Spin–orbit coupling is added to the collinear state by second variation. In r²SCAN the spin moments within atomic spheres are Fe 3.34, V −1.63, S1 0.11, S2 0.11 μB. The magnetic atoms are taken to be those of Fe and V.", "The easiest direction is b. Spins along [0.43 0 1] cost 0.040 meV per magnetic atom more, and along [−0.56 0 1], the hardest, 0.271. The barrier between the first two is K = 0.167 MJ/m³, to within about 0.002 from the k-points and how they are summed.", "In meV per magnetic atom, the energy along [0.43 0 1] less that along b is made of −0.003 from spin–orbit coupling in second variation with smearing, −0.001 from removing the smearing and +0.044 from the dipolar fields between the atoms (without a sample's shape). Half the change in each element's spin–orbit energy is Fe −0.002, V −0.018, S +0.017. That splits what two elements cause together equally between them, and would add up to the first part if second order were exact.", "Orbital moments are means over a site's atoms, projected on orthogonalised (Löwdin) atomic orbitals, in second variation, and positive where parallel to the atom's spin.", "The elements' parts nearly cancel, so second variation may be far off a self-consistent result.", "The dipolar part is summed over the spin density of the run without spin–orbit coupling. It leaves out each atom's field on itself, taking an atom to be all the points that lie nearest to it.", "In its projected form, r²SCAN sees the spin density only along the direction that is being tested, so a tilt of the spins away from that direction has no exchange field. Symmetry lets the spins cant when they lie along some of these directions. The projected form leaves out the energy of that canting, which can exceed the whole anisotropy, and reverse its sign.", "By the DFT code's own check, the state without spin–orbit coupling may be unstable. No lower one was sought, and it could have another anisotropy.", "The finest k-mesh has 3,072 points. The directions' energies are summed on it by tetrahedra, which have no smearing but converge more slowly with the k-mesh. The density, the spin and orbital moments and the elements' shares have a Gaussian smearing of 0.1 eV. The PAW data and the cutoff, of 561 eV, are the defaults of the DFT code.", "The remaining notes are on the crystal's structure and ground state.", "The ground state's bands, in r²SCAN, touch or overlap only slightly, and that functional can close a real gap."]}, "run_times": {"this_property": ["r²SCAN single point (7 atoms, 384 k-points, spin-polarised): 35 s on 4 vCPUs (Intel Xeon).", "NumPy and SciPy, dipolar sum over the spin density: 4 s on 4 vCPUs (Intel Xeon).", "r²SCAN single point with force-theorem magnetic anisotropy, continued from the converged state, 2 runs (7 atoms, 384 k-points, spin-polarised): 51 s and 3.5 min (3,072-point k-mesh for the non-self-consistent bands) on 4 vCPUs (Intel Xeon).", "Together these used 20 vCPU-minutes."]}}